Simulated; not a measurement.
{"formula": "UNpCl6", "space_group": "R-3", "property": "band gap", "method": {"name": "HSE06, without phonons or spin–orbit coupling", "program": "dft", "known_error": "We have no test on such magnets, and in our tests on four magnetic dioxides of actinides HSE06 missed the measured gap by 0.3 eV on average."}, "notes": ["The least direct gap is taken within one spin.", "Spin–orbit coupling, which is left out, splits a partly filled f shell, and may change this gap markedly.", "Coordinates of k are in the reciprocal axes of the conventional cell.", "The remaining notes are on the crystal's structure and ground state.", "A partly filled 5f shell has several states in r²SCAN, and a calculation can end in one that is up to 0.1 eV per atom above the lowest, with another gap and another ranking of the magnetic orders.", "The ground state's moments on uranium and neptunium are the spins alone, without the orbital moments that spin–orbit coupling brings. The real moments on uranium and neptunium, and their order, may be quite different, or they may vanish.", "r²SCAN puts the filled 5f levels of neptunium too high and the empty ones too low, so the real gap may be much wider than r²SCAN's, as it was by 1.5 to 2 eV in our tests of three dioxides.", "r²SCAN+U can choose the wrong magnetic order, or give one to a crystal that really has none."], "structure": {"cell": {"a": 6.708, "c": 19.547}, "sites": [["U", "3a", 0, 0, 0], ["Np", "3b", 0, 0, 0.5], ["Cl", "18f", -0.0043, 0.3309, 0.7494]], "relaxed_in": "r²SCAN+U (U = 1 eV on uranium)", "starting_structure": "a calculated one from the Alexandria database"}, "values": {"band_gap_eV": 2.72, "gap_type": "indirect, but nearly direct", "valence_top_at": "Γ", "conduction_bottom_at": "zone-boundary point k = (0.5, 0, 0.5)", "least_direct_gap_eV": 2.75, "least_direct_gap_at": "zone-boundary point k = (0.5, 0, 0.5)", "band_gap_with_spin_orbit_eV": null, "sizes_of_the_largest_moments_within_atomic_spheres_μB": {"Np": 3.71, "U": 2.73}}, "ground_state": {"method": "r²SCAN+U", "program": "dft", "energy_above_hull_meV_per_atom": 93, "band_gap_eV": 1.49, "band_gap_with_spin_orbit_eV": 1.43, "magnetic_order": "ferromagnetic"}, "notes_on_the_results": {"notes": ["Both edges belong to the majority spin.", "HSE06 with spin–orbit coupling isn't set up here for magnets. The change that the coupling makes in r²SCAN+U would leave a gap of 2.67 eV, but what it does to this partly filled shell there needn't hold in HSE06."]}, "run_times": {"this_property": ["HSE06 single point with band energies, 2 runs (8 atoms, 3×3×3 k-mesh, bands at 3 k-points, spin-polarised): 99 s to 2.2 min each on 16 vCPUs (Intel Xeon).", "PBEsol+U single point, with its SCF unconverged (8 atoms, 16 k-points, spin-polarised): 39 s on 4 vCPUs (Intel Xeon).", "PBEsol+U single point, 4 runs (8 atoms, 16 k-points, spin-polarised): 12 s to 3.4 min each on 4 vCPUs (Intel Xeon), summing to 8.8 min.", "PBEsol+U search for the lowest filling of the orbitals (8 atoms, 16 k-points, spin-polarised, light settings): 52 s on 4 vCPUs (Intel Xeon).", "Together these used 1.7 vCPU-hours."]}}